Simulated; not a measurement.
{"series": "Loss of H from MH3(OiPr) as a radical, in the gas", "what_changes": "the central atom, M", "about": "These values are gathered from the members' own records, and the series may have further members that aren't given here. A pair of members is compared in the methods that have both. The methods disagree on it if two put it in opposite orders, each by more than any stated margin, and it's otherwise too close to tell if one is within that margin. Signs are counted likewise. A percentage is null where the mean size is within the margin. Agreement between methods doesn't show that they're right.", "quantities": [{"quantity": "the reaction's enthalpy at 298 K, in kJ/mol", "methods_and_checks": ["Single points, in Gaussian bases, on PBE0-D3(BJ) structures, with shared vibrational and spin–orbit terms. CCSD(T) is in a triple-zeta basis, with MP2's correction to quadruple zeta. A member may never have been made. The check that follows covers only the members that are marked as within it. On 36 measured main-group bond enthalpies (nearly all to H, halogens or alkyls, and none of them to Ga or In), ωB97M-V is off by a mean of 10 kJ/mol (3.1%), and passes the marks that were set beforehand."], "members": [{"member": "SiH3(OiPr)", "note": "It's within the check.", "ωB97M-V": 387.7, "PBE0-D3(BJ)": 364.3, "r²SCAN-D4": 365.2, "ωB97M(2)": 386.9, "CCSD(T)": 386.4}, {"member": "GeH3(OiPr)", "note": "It's within the check.", "ωB97M-V": 341.1, "PBE0-D3(BJ)": 330.1, "r²SCAN-D4": 330.0, "ωB97M(2)": 346.5, "CCSD(T)": 349.6}, {"member": "SnH3(OiPr)", "note": "It's within the check.", "ωB97M-V": 308.3, "PBE0-D3(BJ)": 295.5, "r²SCAN-D4": 293.6, "ωB97M(2)": 310.5, "CCSD(T)": 312.1}], "agreement": {"margin": 4.0, "all methods": {"on_each_member's_sign": {"agree": 3, "disagree": 0}, "on_each_pair's_order": {"agree": 3, "disagree": 0}}, "PBE0-D3(BJ) against ωB97M-V": {"on_each_member's_sign": {"agree": 3, "disagree": 0}, "on_each_pair's_order": {"agree": 3, "disagree": 0}, "mean_difference": -15.7, "mean_absolute_difference_as_percent_of_the_mean_size": 4.6, "mean_absolute_difference_in_changes_between_members_as_percent_of_their_mean_size": 15.6}, "r²SCAN-D4 against ωB97M-V": {"on_each_member's_sign": {"agree": 3, "disagree": 0}, "on_each_pair's_order": {"agree": 3, "disagree": 0}, "mean_difference": -16.1, "mean_absolute_difference_as_percent_of_the_mean_size": 4.7, "mean_absolute_difference_in_changes_between_members_as_percent_of_their_mean_size": 14.4}, "ωB97M(2) against ωB97M-V": {"on_each_member's_sign": {"agree": 3, "disagree": 0}, "on_each_pair's_order": {"agree": 3, "disagree": 0}, "mean_difference": 2.27, "mean_absolute_difference_as_percent_of_the_mean_size": 0.8, "mean_absolute_difference_in_changes_between_members_as_percent_of_their_mean_size": 7.8}, "CCSD(T) against ωB97M-V": {"on_each_member's_sign": {"agree": 3, "disagree": 0}, "on_each_pair's_order": {"agree": 3, "disagree": 0}, "mean_difference": 3.67, "mean_absolute_difference_as_percent_of_the_mean_size": 1.3, "mean_absolute_difference_in_changes_between_members_as_percent_of_their_mean_size": 12.3}}}, {"quantity": "the length of the bond that breaks, in Å", "methods_and_checks": ["Relaxed in PBE0-D3(BJ), in the DFT code. On 33 measured gas-phase bond lengths, PBE0-D3(BJ) is off by a mean of 0.009 Å (0.5%), and passes the marks that were set beforehand."], "members": [{"member": "SiH3(OiPr)", "PBE0-D3(BJ)": 1.49}, {"member": "GeH3(OiPr)", "PBE0-D3(BJ)": 1.533}, {"member": "SnH3(OiPr)", "PBE0-D3(BJ)": 1.712}]}]}